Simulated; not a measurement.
{"formula": "U2Ni2Sn", "space_group": "P4/mbm", "property": "magnetic ground state among collinear orders", "method": {"name": "r²SCAN", "program": "dft", "known_error": "On compounds of Ce, Yb and the actinides in our tests, it told rightly whether a magnet has a net moment or is an antiferromagnet in 29 of 41, and gave moments to 30 of 43 that have no magnetic order."}, "notes": ["The moments are spins alone, and a site's is that within a sphere whose radius is about 0.4 of its atom's shortest bond.", "The values with spin–orbit coupling rest on a further run, with no atom moved and the spins started along c. All the others leave it out.", "A partly filled 5f shell has several states in r²SCAN, and a calculation can end in one that is up to 0.1 eV per atom above the lowest, with another gap and another ranking of the magnetic orders. In our tests, r²SCAN's volumes for metals with moments on uranium ran from 4% too small to 7% too large.", "The moments on uranium are the spins alone, without the orbital moment, which opposes the spin and is usually as large or larger. The real moments on uranium, and their order, may be quite different, and in many such metals they vanish.", "The fillings of the 5f orbitals in these states weren't compared, so some of the difference between them may not be a coupling of the spins.", "DFT can miss strong correlation in the 5f bands of uranium, so the real states at the Fermi level may be quite different.", "r²SCAN can give a metal moments that are too large, or that the real one lacks, and can choose the wrong order."], "caution": "Some of these results are doubtful; see the notes after them.", "structure": {"cell": {"a": 7.374, "c": 3.619}, "sites": [["U", "4g", 0.1747, 0.6747, 0], ["Ni", "4h", 0.3762, 0.8762, 0.5], ["Sn", "2b", 0, 0, 0.5]], "relaxed_in": "r²SCAN", "starting_structure": "a calculated one from the Materials Project"}, "values": {"magnetic_order": "antiferromagnetic", "kind_of_order_is_decided_in_this_method": true, "net_moment_μB_per_formula_unit": 0.0, "site_moments_μB": {"U": [2.0, -2.0]}, "with_spin_orbit": {"sizes_of_spin_moments_μB": {"U": 1.82}}, "without_it_on_the_same_k_points": {"sizes_of_spin_moments_μB": {"U": 2.0}}, "list_of_orders": [{"order": "spins opposed in none of the U–U pairs at 3.47 Å, none at 3.72 Å, all at 3.82 Å and none at 5.41 Å", "energy_meV_per_magnetic_atom": -32}, {"order": "the ground state's order (spins opposed in all of the U–U pairs at 3.47 Å, all at 3.72 Å, half at 3.82 Å and none at 5.41 Å)", "energy_meV_per_magnetic_atom": -19.2}, {"order": "spins opposed in none of the U–U pairs at 3.47 Å, none at 3.72 Å, half at 3.82 Å and all at 5.41 Å", "energy_meV_per_magnetic_atom": -14.1}, {"order": "spins opposed in all of the U–U pairs at 3.47 Å, all at 3.72 Å, half at 3.82 Å and all at 5.41 Å", "energy_meV_per_magnetic_atom": -13.4}, {"order": "parallel spins", "energy_meV_per_magnetic_atom": 0}]}, "ground_state": {"method": "r²SCAN", "program": "dft", "energy_above_hull_meV_per_atom": 67}, "notes_on_the_results": {"notes": ["By their coarse meshes of k-points, the list's energies can be several meV off.", "Spins are opposed in all of the U–U pairs at 3.62 Å and in all at 3.64 Å.", "This is the lowest state found from 12 collinear starts. The list's distances and energies, per U, are from rougher runs with fewer k-points, on the structure to which parallel spins first relaxed. With the two compared states relaxed and with the full k-points, this state lies 27 meV per U below parallel spins. The order that is lowest in the list ends 5.4 meV per U above this one. It seems to lack the change of structure that this one has. So that difference may be no coupling of the spins, and the pattern of the opposed spins is in doubt. The list leaves out further states, from −7.2 up.", "Parallel spins gain 14.4 meV per U by a distortion that changes the crystal's symmetry, to which an opposed order led, and the comparison allows for that. Much of that gain may come from another filling of the f orbitals, and not from the atoms' moves.", "Spin–orbit coupling takes the ground state's density of states at the Fermi level from 0.80 to 0.96 per eV per atom. So large a change may come from a sharp peak, and is then unreliable."]}}